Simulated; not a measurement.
{"series": "Guests put into the same voids of amorphous W₂C, in which only the guest changes", "guest": "In", "host": "amorphous W₂C", "what": "One extra In atom, put in turn into each cell's roomiest void and the roomiest that lies 4.5 Å or more from that, and the lowest way that was found out of the place in which it comes to rest. That can be the site of a host atom, which it has pushed away. These are single hops, often uphill or with neighbours moving too, and not a path across the film.", "method": "Plane-wave PAW DFT in our DFT code, in neutral cells at the host's own lattice, with a Gaussian smearing of 0.1 eV and no vibrational terms. r²SCAN relaxed the atoms to about 0.025 eV/Å, and ran climbing-image elastic bands to 0.06, at the one k-point (¼, ¼, ¼) and without the program's default test that a top has only one unstable direction. Its energies are single points with a search for lower electronic states, on a shifted 2×2×2 mesh, with a smooth cutoff centred on 510 eV, and are extrapolated to no smearing. PBEsol and RPBE have the same structures, scaled to the host's volume in that functional, with no relaxation or search of their own, so a very low barrier can come out negative. They start from r²SCAN's state, or for a foreign guest from V to Ni afresh, with a moment on it.", "search": "The learned potential PET-MAD-S 1.6 let the guest fall, up to six times, to any lower state that it found within 2 Å or behind a barrier under 0.3 eV. It then pulled it in up to 16 directions until it rested in a well 2 Å or more away, and relaxed up to six of those paths. r²SCAN ran up to four of the lowest. From r²SCAN's start, another learned potential then made bands to up to 32 points around the guest, and r²SCAN ran up to three of the lowest. Where r²SCAN met a lower start, both searches proposed again from there, for up to six rounds in all. r²SCAN's lowest band from the last start that moves the guest 1.8 Å or more is given, with any that ends in a well preferred. In 1 of the voids a like guest's result pointed to a much lower path or site, so its path, or its whole structure with this guest in its place, was tried too, with more rounds from any lower start. ", "definitions": "The solution energy is the cell's with the guest, less the host's and that of an atom of the guest's element. Where the host relaxed to a lower state once the guest was taken out, that state is the reference (host_settled_by_eV). The barrier is the path's top over its start, and the top over the element is the sum of those two. Any settling of the glass along the path counts in its top and end. Where the guest's resting place includes the chief moves of a still lower state, which the same cell reached once a guest was taken out in another run, that one is the reference (host_settled_in_another_run_by_eV). An element's reference is its crystal, relaxed in each functional: body-centred tetragonal In. A rate is (kT/h) exp(−barrier/kT), with that prefactor assumed, for a guest that is already at the start. It ignores the hop back, and so is no rate of diffusion. Neighbours lie within 0.45 Å of the sum of the two covalent radii. Charges and volumes are Bader's, and are null where the program warned of unstable basins at or beside the guest, and for Be, whose charges proved erratic. Moments are Hirshfeld's, and in a host that is otherwise no magnet a small one on the cell alone may be an artefact. atoms_near lists those within 3.6 Å of the guest, by their x, y and z from it in Å. band is at the one k-point, and gives each image's distance of the guest from its start in Å, and its energy in eV. Of the other bands, an unfinished one was usually stopped as too high, so its top is no saddle, and one to no well ends under 0.05 eV below its top. band's_warnings are the program's own codes. estimated_change_at_a_relaxed_volume_eV comes from the pressures and the bulk modulus, and isn't included in any value.", "lab_check": "This missed its check. It rests on three loose measurements of Cu's activation energy, with a mark of 25% on average. The last probably includes the energy of solution, and our mean top over the element is 58% under it. We found no value that we could use for amorphous Ta–N, Ta–Si–N, Ti–Si–N, W–N or a carbide. In 32 scored cases in metallic glasses the same barrier was on average 53% off, and too low in all. So these single hops' barriers and rates shouldn't be taken for those of long-range diffusion. No solution energy was checked.", "known_errors": "Sites differ, so in nitrides and carbides a case's mean solution energy has a standard error of about 0.24 eV (34% of its typical size), and its mean barrier one of 0.23 eV (18%). In other hosts those are 0.16 eV (26%) and 0.18 eV (16%). A missed path leaves a barrier too high, and a missed site leaves a solution energy too high and usually its barrier too low. A settling of the glass that no run exposed counts as binding, and leaves a solution energy too low. The later rounds of the search lowered the first round's top by over 0.1 eV in 161 of 791 voids. In 5% of hops the motion across the top is chiefly the host's, so the barrier of the guest's own step may differ. In 15 cases, a search twice as hard from another seed moved 90 solution energies by a mean of 0.24 eV (31% of their mean size): 22 down and 14 up by over 0.1 eV, and at worst by 2.0. It moved 88 barriers by a mean of 0.29 eV (22% of their mean size): 22 down and 24 up by over 0.1 eV, and at worst by 2.5. It moved those 15 cases' mean barriers by a mean of 0.16 eV (12% of their mean size). Going from the one k-point to the mesh moved 1309 barriers of voids and vacancies by a mean of 0.05 eV (5% of their mean size), and a 3×3×3 mesh then moved 16 voids' barriers by a mean of 0.02 eV (1% of their mean size). VASP's r²SCAN, on the same structures, differed from 23 barriers by a mean of 0.005 eV (0.5% of their mean size). The test of a top's order left 13 voids' barriers unchanged, 12 of them in metallic glasses. Three more, in trial cells of nitrides, gave no comparison, as the repeat found a lower start. No larger cell was tried.", "the_host": {"cells": "3 periodic cells with no surface, chosen from four or five for a low energy and no strong Bragg peak, though so small a cell can be partly ordered or demixed. Learned potentials quenched them from the melt (NEP89, under 1 GPa, at about 200 and 800 K/ps). The learned PET-MAD-S 1.6 annealed each briefly and kept whichever of 510 or more local disturbances, swaps of unlike atoms among them, lowered it, and r²SCAN relaxed it to about zero stress. Such a glass can still settle further, and a deposited film can be more porous, less pure or crystalline.", "atoms_in_a_cell": {"C": 36, "W": 72}, "in_r²SCAN_without_spin": {"density_g_cm3": 16.52, "one_cell's_rough_bulk_modulus_GPa": 310, "states_at_the_Fermi_level_per_eV_and_atom": 0.44, "mean_Bader_charges_e": {"C": -1.6, "W": 0.8}}}, "over_the_voids": {"solution_energy_eV": {"count": 6, "mean": {"r²SCAN": 2.3, "PBEsol": 2.16, "RPBE": 2.47}, "r²SCAN's_range": [1.62, 3.6], "r²SCAN's_standard_error": 0.33, "methods'_agreement_beyond_0.05_eV": {"on_each_member's_sign": {"agree": 6, "disagree": 0}, "on_each_pair's_order": {"agree": 14, "disagree": 0, "too_close_to_tell": 1}}}, "barrier_eV": {"count": 5, "mean": {"r²SCAN": 2.54, "PBEsol": 2.56, "RPBE": 2.41}, "r²SCAN's_range": [1.34, 3.2], "r²SCAN's_standard_error": 0.37, "methods'_agreement_beyond_0.05_eV": {"on_each_member's_sign": {"agree": 5, "disagree": 0}, "on_each_pair's_order": {"agree": 9, "disagree": 0, "too_close_to_tell": 1}}}, "top_over_the_element_eV": {"count": 5, "mean": {"r²SCAN": 4.59, "PBEsol": 4.45, "RPBE": 4.64}, "r²SCAN's_range": [4.11, 4.94], "r²SCAN's_standard_error": 0.14, "methods'_agreement_beyond_0.05_eV": {"on_each_member's_sign": {"agree": 5, "disagree": 0}, "on_each_pair's_order": {"agree": 9, "disagree": 0, "too_close_to_tell": 1}}}}, "voids": [{"cell": 1, "took_the_site_of_a_host_atom": "W", "no_barrier": "The search confirmed no path to another well. That sets no bound on its barrier.", "solution_energy_eV": {"r²SCAN": 3.6, "PBEsol": 3.5, "RPBE": 3.7}, "host_settled_in_another_run_by_eV": {"r²SCAN": 0.63}, "in_r²SCAN": {"start's_distance_from_the_void_Å": 1.9, "at_the_start": {"neighbours": {"C": {"count": 2, "shortest_Å": 2.27, "mean_Å": 2.36}, "W": {"count": 10, "shortest_Å": 2.7, "mean_Å": 3.08}}, "charge_e": 0.61, "volume_Å³": 15.8, "moment_μB": 0.0}, "host_atoms_displaced_over_1_Å_at_the_start": {"C": 1, "W": 3}, "rise_in_the_cell's_pressure_on_insertion_GPa": 4.13, "estimated_change_at_a_relaxed_volume_eV": {"solution_energy": -0.21}}}, {"cell": 1, "took_the_site_of_a_host_atom": "W", "solution_energy_eV": {"r²SCAN": 2.45, "PBEsol": 2.3, "RPBE": 2.62}, "barrier_eV": {"r²SCAN": 2.03, "PBEsol": 1.87, "RPBE": 1.93}, "top_over_the_element_eV": {"r²SCAN": 4.48, "PBEsol": 4.18, "RPBE": 4.54}, "end_over_start_eV": {"r²SCAN": 1.54, "PBEsol": 1.68, "RPBE": 1.46}, "log10_of_the_hop's_rate_per_s": {"100 °C": {"r²SCAN": -14.6, "PBEsol": -12.4, "RPBE": -13.1, "spread": 2.2}, "400 °C": {"r²SCAN": -2.1, "PBEsol": -0.9, "RPBE": -1.3, "spread": 1.2}}, "host_settled_in_another_run_by_eV": {"r²SCAN": 0.7}, "in_r²SCAN": {"start's_distance_from_the_void_Å": 1.5, "at_the_start": {"neighbours": {"C": {"count": 1, "shortest_Å": 2.22, "mean_Å": 2.22}, "W": {"count": 10, "shortest_Å": 2.68, "mean_Å": 2.99}}, "charge_e": 0.36, "volume_Å³": 16.1, "moment_μB": 0.0}, "host_atoms_displaced_over_1_Å_at_the_start": {"W": 1}, "rise_in_the_cell's_pressure_on_insertion_GPa": 4.08, "estimated_change_at_a_relaxed_volume_eV": {"solution_energy": -0.25, "barrier": 0.04}, "at_the_top": {"neighbours": {"C": {"count": 2, "shortest_Å": 2.12, "mean_Å": 2.31}, "W": {"count": 9, "shortest_Å": 2.53, "mean_Å": 2.84}}, "charge_e": 0.32, "volume_Å³": 14.2, "moment_μB": 0.0, "atoms_near": "C 1.62 -0.19 1.36; C -0.99 2.19 0.66; W -1.02 1.71 -1.55; W -0.85 -2.01 1.49; W 0.68 -0.88 -2.40; W 2.01 -1.72 -0.07; W 0.61 1.45 2.28; W -2.29 0.71 1.40; W -2.31 -0.76 -1.42; C -2.08 -2.34 -0.07; W 0.82 3.16 0.29; C -1.18 -0.14 -3.14; W 1.57 2.21 -2.10; C 0.67 -3.31 0.73; W 3.33 0.80 0.77; W -0.45 -3.36 -1.04"}, "moving_most_across_the_top": "W, 2.6 Å from the guest", "at_the_end": {"neighbours": {"C": {"count": 2, "shortest_Å": 2.25, "mean_Å": 2.4}, "W": {"count": 10, "shortest_Å": 2.7, "mean_Å": 3.02}}, "charge_e": 0.71, "volume_Å³": 14.7, "moment_μB": 0.0}, "jump_Å": 2.91, "neighbours_left_behind": 6, "other_atoms_that_moved_over_1_Å": ["W 2.3", "W 2.2", "C 1.1", "C 1.0"], "band": [[0.0, 0.0], [0.5, 0.74], [0.7, 1.58], [0.9, 1.6], [1.2, 1.93], [1.6, 1.62], [1.7, 1.61], [1.8, 1.45], [2.0, 1.35], [2.4, 1.61], [2.9, 1.46]], "band's_warnings": ["neb_end_point"], "other_bands'_tops_eV": ["2.23 (unfinished)", "2.43 (unfinished)", "3.64 (unfinished)", "3.96 (unfinished)", "6.40 (unfinished)"], "moved_with_spin": false, "rise_in_the_cell's_pressure_from_start_to_top_GPa": -0.33}}, {"cell": 2, "solution_energy_eV": {"r²SCAN": 2.78, "PBEsol": 2.6, "RPBE": 2.92}, "barrier_eV": {"r²SCAN": 1.34, "PBEsol": 1.25, "RPBE": 1.31}, "top_over_the_element_eV": {"r²SCAN": 4.11, "PBEsol": 3.85, "RPBE": 4.23}, "end_over_start_eV": {"r²SCAN": -0.55, "PBEsol": -0.35, "RPBE": -0.52}, "log10_of_the_hop's_rate_per_s": {"100 °C": {"r²SCAN": -5.2, "PBEsol": -4.0, "RPBE": -4.8, "spread": 1.2}, "400 °C": {"r²SCAN": 3.1, "PBEsol": 3.8, "RPBE": 3.3, "spread": 0.7}}, "in_r²SCAN": {"start's_distance_from_the_void_Å": 1.1, "at_the_start": {"neighbours": {"C": {"count": 2, "shortest_Å": 2.43, "mean_Å": 2.47}, "W": {"count": 10, "shortest_Å": 2.7, "mean_Å": 2.98}}, "charge_e": 0.31, "volume_Å³": 15.5, "moment_μB": 0.0}, "host_atoms_displaced_over_1_Å_at_the_start": {"C": 1, "W": 1}, "rise_in_the_cell's_pressure_on_insertion_GPa": 3.9, "estimated_change_at_a_relaxed_volume_eV": {"solution_energy": -0.2, "barrier": 0.03}, "at_the_top": {"neighbours": {"C": {"count": 2, "shortest_Å": 2.16, "mean_Å": 2.19}, "W": {"count": 10, "shortest_Å": 2.65, "mean_Å": 2.98}}, "charge_e": 0.73, "volume_Å³": 14.1, "moment_μB": 0.0, "atoms_near": "C -0.63 -0.52 2.00; C 0.16 1.53 -1.61; W 2.42 -1.06 -0.18; W -2.46 0.36 1.12; W 1.04 -0.13 -2.54; C 1.07 -2.04 -1.60; W -1.28 -2.01 -1.61; W -0.10 2.88 -0.04; C -2.72 -0.06 -0.98; W -0.19 1.47 2.55; W 1.24 -1.41 2.42; C 2.65 -0.12 1.71; W -1.33 -2.49 1.58; W 2.24 2.11 -1.18; W -2.25 1.99 -1.55; C -0.69 -1.05 -3.37"}, "moving_most_across_the_top": "W, 2.9 Å from the guest", "at_the_end": {"neighbours": {"C": {"count": 5, "shortest_Å": 2.25, "mean_Å": 2.44}, "W": {"count": 9, "shortest_Å": 2.76, "mean_Å": 3.04}}, "charge_e": 0.99, "volume_Å³": 13.4, "moment_μB": 0.0}, "jump_Å": 2.16, "neighbours_left_behind": 4, "other_atoms_that_moved_over_1_Å": ["W 2.3", "W 1.2", "C 1.2", "W 1.0"], "band": [[0.0, 0.0], [0.2, -0.04], [0.4, 0.45], [0.7, 0.63], [0.6, 1.08], [0.8, 1.25], [1.1, 1.44], [1.5, 1.07], [1.9, 0.53], [2.1, -0.19], [2.2, -0.79]], "band's_warnings": ["neb_end_point"], "other_bands'_tops_eV": ["3.41 (unfinished)", "4.24 (unfinished)", "6.84 (unfinished)"], "moved_with_spin": false, "rise_in_the_cell's_pressure_from_start_to_top_GPa": -0.33}}, {"cell": 2, "barrier_eV": {"PBEsol": 3.45, "RPBE": 3.07}, "end_over_start_eV": {"PBEsol": 3.3, "RPBE": 2.92}, "log10_of_the_hop's_rate_per_s": {"100 °C": {"r²SCAN": -30.2, "PBEsol": -33.7, "RPBE": -28.6, "spread": 5.1}, "400 °C": {"r²SCAN": -10.7, "PBEsol": -12.7, "RPBE": -9.9, "spread": 2.8}}, "in_r²SCAN": {"start's_distance_from_the_void_Å": 0.8, "at_the_start": {"neighbours": {"W": {"count": 10, "shortest_Å": 2.64, "mean_Å": 2.9}}, "charge_e": 0.14, "volume_Å³": 16.0, "moment_μB": 0.0}, "host_atoms_displaced_over_1_Å_at_the_start": {"C": 4}, "rise_in_the_cell's_pressure_on_insertion_GPa": 3.56, "estimated_change_at_a_relaxed_volume_eV": {"solution_energy": -0.17, "barrier": -0.36}, "at_the_top": {"neighbours": {"C": {"count": 2, "shortest_Å": 2.26, "mean_Å": 2.39}, "W": {"count": 9, "shortest_Å": 2.53, "mean_Å": 2.94}}, "charge_e": 0.42, "volume_Å³": 16.0, "moment_μB": 0.0}, "moving_most_across_the_top": "the guest", "at_the_end": {"neighbours": {"C": {"count": 2, "shortest_Å": 2.33, "mean_Å": 2.43}, "W": {"count": 8, "shortest_Å": 2.57, "mean_Å": 2.89}}, "charge_e": 0.41, "volume_Å³": 15.9, "moment_μB": 0.0}, "jump_Å": 2.38, "neighbours_left_behind": 6, "other_atoms_that_moved_over_1_Å": ["W 1.9"], "band": [[0.0, 0.0], [0.1, -0.01], [0.2, 0.78], [0.3, 1.55], [0.6, 2.13], [1.8, 2.93], [2.4, 2.86]], "other_bands'_tops_eV": ["3.72", "3.59 (to no well)", "6.39 (unfinished)", "6.58 (unfinished)"], "moved_with_spin": false, "rise_in_the_cell's_pressure_from_start_to_top_GPa": 2.7}}, {"cell": 3, "solution_energy_eV": {"r²SCAN": 1.62, "PBEsol": 1.36, "RPBE": 1.76}, "barrier_eV": {"PBEsol": 2.92, "RPBE": 2.77}, "top_over_the_element_eV": {"PBEsol": 4.29, "RPBE": 4.53}, "end_over_start_eV": {"PBEsol": 2.83, "RPBE": 2.72}, "log10_of_the_hop's_rate_per_s": {"100 °C": {"r²SCAN": -27.1, "PBEsol": -26.6, "RPBE": -24.5, "spread": 2.6}, "400 °C": {"r²SCAN": -9.0, "PBEsol": -8.7, "RPBE": -7.6, "spread": 1.4}}, "in_r²SCAN": {"start's_distance_from_the_void_Å": 0.8, "at_the_start": {"neighbours": {"C": {"count": 1, "shortest_Å": 2.24, "mean_Å": 2.24}, "W": {"count": 11, "shortest_Å": 2.65, "mean_Å": 2.97}}, "charge_e": 0.27, "volume_Å³": 15.9, "moment_μB": 0.0, "atoms_near": "C 0.26 0.06 -2.23; W 2.09 -1.49 0.66; W -0.43 -1.65 2.13; W -0.58 2.44 1.06; W -2.54 0.13 1.02; C -2.29 1.85 -0.08; W 2.25 1.90 0.50; W -0.18 -2.01 -2.25; W 0.53 2.17 -2.04; W -1.87 0.50 -2.36; W 2.33 -0.41 -1.94; W 1.38 0.04 2.95; W -2.08 -2.72 0.16; C 1.26 2.04 2.49; C -1.94 -0.34 2.92"}, "host_atoms_displaced_over_1_Å_at_the_start": {"C": 2}, "rise_in_the_cell's_pressure_on_insertion_GPa": 3.75, "estimated_change_at_a_relaxed_volume_eV": {"solution_energy": -0.19, "barrier": -0.17}, "at_the_top": {"neighbours": {"C": {"count": 1, "shortest_Å": 2.22, "mean_Å": 2.22}, "W": {"count": 8, "shortest_Å": 2.58, "mean_Å": 2.96}}, "charge_e": 0.31, "volume_Å³": 17.0, "moment_μB": 0.0, "atoms_near": "C -2.16 -0.04 -0.52; W -0.32 -0.46 2.52; W 0.64 0.36 -2.54; W 2.67 0.06 0.34; C 0.45 -1.76 -2.27; W -2.30 -1.70 0.64; W -1.85 1.76 -1.44; C 1.85 0.14 2.46; W 1.23 2.80 -0.49; C 0.08 2.50 -2.15; W -1.62 -1.37 -2.62; W -2.99 1.35 1.05; W 1.73 2.13 2.19; C -1.41 0.63 -3.22; W -0.96 2.39 2.51"}, "moving_most_across_the_top": "the guest", "at_the_end": {"neighbours": {"C": {"count": 1, "shortest_Å": 2.27, "mean_Å": 2.27}, "W": {"count": 9, "shortest_Å": 2.57, "mean_Å": 2.9}}, "charge_e": 0.2, "volume_Å³": 16.8, "moment_μB": 0.0}, "jump_Å": 2.49, "neighbours_left_behind": 8, "other_atoms_that_moved_over_1_Å": ["W 2.1"], "band": [[0.0, 0.0], [0.1, 0.27], [0.1, 1.21], [0.2, 1.62], [0.4, 1.53], [0.8, 1.87], [1.3, 2.61], [1.9, 2.93], [2.5, 2.83]], "other_bands'_tops_eV": ["3.43", "3.67 (unfinished)", "3.69 (unfinished)"], "moved_with_spin": false, "rise_in_the_cell's_pressure_from_start_to_top_GPa": 1.4}}, {"cell": 3, "took_the_site_of_a_host_atom": "W", "solution_energy_eV": {"r²SCAN": 1.73, "PBEsol": 1.71, "RPBE": 1.98}, "barrier_eV": {"r²SCAN": 3.2, "PBEsol": 3.33, "RPBE": 2.99}, "top_over_the_element_eV": {"r²SCAN": 4.94, "PBEsol": 5.04, "RPBE": 4.97}, "end_over_start_eV": {"r²SCAN": 0.21, "PBEsol": 0.19, "RPBE": 0.25}, "log10_of_the_hop's_rate_per_s": {"100 °C": {"r²SCAN": -30.3, "PBEsol": -32.1, "RPBE": -27.5, "spread": 4.6}, "400 °C": {"r²SCAN": -10.8, "PBEsol": -11.8, "RPBE": -9.2, "spread": 2.6}}, "in_r²SCAN": {"start's_distance_from_the_void_Å": 2.2, "at_the_start": {"neighbours": {"C": {"count": 2, "shortest_Å": 2.42, "mean_Å": 2.42}, "W": {"count": 12, "shortest_Å": 2.81, "mean_Å": 3.11}}, "charge_e": 0.56, "volume_Å³": 15.6, "moment_μB": 0.0, "atoms_near": "C -2.19 0.29 -1.01; C -0.16 -2.38 -0.41; W 2.02 -0.32 -1.92; W 0.02 2.31 1.60; C 2.63 -1.04 0.29; W 1.15 2.10 -1.55; W -0.98 -0.17 2.77; W -2.36 -1.83 -0.53; W -0.58 -2.55 1.55; W 1.85 -0.73 2.36; W -2.71 1.40 0.77; C -0.19 3.23 -0.47; W -1.79 2.25 -1.64; C 2.17 1.43 2.08; C -2.81 -0.44 1.76; W 0.07 -2.39 -2.38; W 1.86 -2.91 -0.07; W -1.82 -0.33 -2.94; W 3.35 0.94 0.40"}, "host_atoms_displaced_over_1_Å_at_the_start": {"C": 2, "W": 1}, "rise_in_the_cell's_pressure_on_insertion_GPa": 4.05, "estimated_change_at_a_relaxed_volume_eV": {"solution_energy": -0.23, "barrier": -0.56}, "at_the_top": {"neighbours": {"C": {"count": 1, "shortest_Å": 2.44, "mean_Å": 2.44}, "W": {"count": 8, "shortest_Å": 2.51, "mean_Å": 2.86}}, "charge_e": 0.12, "volume_Å³": 17.3, "moment_μB": 0.0}, "moving_most_across_the_top": "the guest", "at_the_end": {"neighbours": {"C": {"count": 1, "shortest_Å": 2.4, "mean_Å": 2.4}, "W": {"count": 9, "shortest_Å": 2.71, "mean_Å": 2.91}}, "charge_e": 0.14, "volume_Å³": 16.8, "moment_μB": 0.0}, "jump_Å": 3.29, "neighbours_left_behind": 10, "other_atoms_that_moved_over_1_Å": ["W 2.6", "C 2.3", "W 1.4", "C 1.2"], "band": [[0.0, 0.0], [0.1, 0.64], [0.1, 0.37], [0.1, 0.39], [1.0, 2.51], [2.3, 3.22], [3.4, 2.8], [3.5, 2.17], [3.6, 1.81], [3.5, 1.11], [3.3, 0.1]], "other_bands'_tops_eV": ["3.75"], "moved_with_spin": false, "rise_in_the_cell's_pressure_from_start_to_top_GPa": 3.48}}], "run_times": ["a search for paths on the learned potential PET-MAD-S 1.6 (109 atoms): 5,181 s on 16 vCPUs (Intel Xeon).", "r²SCAN relaxations and elastic bands in our DFT code, for a guest in a void, 11 runs (109 atoms): 14 to 121 s each on one H100.", "searches for saddles and their ends with a learned potential, and not DFT, 6 runs (109 atoms): 15 to 73 s each on one shared H100.", "a search for paths on the learned potential PET-MAD-S 1.6 (109 atoms): 1,476 s on 4 vCPUs (AMD EPYC).", "searches for lower electronic states, and single points in r²SCAN, PBEsol and RPBE, in our DFT code, 6 runs (109 atoms): 31 to 96 s each on one H100.", "r²SCAN relaxation of an element's crystal in our DFT code (1 atoms): 19 s on 8 vCPUs (AMD EPYC).", "PBEsol relaxation of an element's crystal in our DFT code (1 atoms): 16 s on 8 vCPUs (AMD EPYC).", "RPBE relaxation of an element's crystal in our DFT code (1 atoms): 20 s on 8 vCPUs (AMD EPYC).", "searches for lower electronic states, and single points in r²SCAN, PBEsol and RPBE, in our DFT code, 3 runs (108 atoms): 27 to 38 s each on one H200."]}